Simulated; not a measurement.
{"formula": "Ba3ZnNb2O9", "space_group": "P-3m1", "property": "point defect", "of": {"defect": "Li on Zn's site"}, "method": {"name": "DD-RSH-CAM supercell at one k-point, with the atoms held where r²SCAN left them after a search in PBEsol, and corrected for its size", "program": "VASP 6.6.1, with our DFT code for the band gap and the permittivities, and pydefect 0.10.1 for the correction", "known_error": "Four deep acceptors' levels were 0.4 to 1.2 eV deeper than measured."}, "notes": ["Charges from +3 to −1 were calculated, in a supercell of 90 atoms whose images lie 10.0 Å apart. There, at one mean-value k-point, away from Γ, VASP relaxed 15 defect structures with PBEsol, and then, with r²SCAN, the best at each charge that the defect held. A relaxation stops, often at its first step in the second functional, once it is predicted to gain under 4 meV more in the first or 8 meV in the second, and that gain is counted. One that runs out of steps may have up to 50 meV left. The size correction (after Kumagai and Oba) uses a static permittivity of 36 to 60 by axis.", "VASP then ran DD-RSH-CAM on four of the defect's structures and on the perfect cell, with the atoms held. Those are the states that were stable in r²SCAN or might become so, and the hybrid hasn't tested any other charge. The valence-band top is the perfect cell's highest level, moved by r²SCAN's step from its k-point to the true top, and the gap of 5.4 eV is DD-RSH-CAM's by our DFT code. DD-RSH-CAM's share of exact exchange falls from 100% at short range to 21% at long range, which is the inverse of the crystal's electronic permittivity, and is half way between at 0.3 Å. Where a band edge is made of d levels whose shell isn't full, DD-RSH-CAM's gap can be far too wide: by 1 to 3 eV in the monoxides from MnO to NiO (Liu et al., 2020, J. Phys.: Condens. Matter 32, 015502). In our tests it is 0.7 eV too wide in TiO₂, whose shell is empty, and in LiCoO₂, whose cobalt has no moment, it is 6.5 eV where HSE06 gives 4.2.", "Only the nearest neighbours are listed, so longer bonds may be left out.", "The remaining notes are on the crystal's structure and ground state.", "In a wide-gap oxide of Ti, V, Nb, Ta, Mo or W, the gap in r²SCAN is typically 0 to 15% below the measured edge of absorption, by our tests."], "caution": "Some of these results are doubtful; see the notes after them.", "structure": {"cell": {"a": 5.789, "c": 7.11}, "sites": [["Ba", "1a", 0, 0, 0], ["Ba", "2d", "1/3", "2/3", 0.3352], ["Zn", "1b", 0, 0, 0.5], ["Nb", "2d", "1/3", "2/3", 0.8227], ["O", "3e", 0.5, 0, 0], ["O", "6i", 0.1722, 0.8278, 0.6757]], "relaxed_in": "r²SCAN", "starting_structure": "a calculated one from the Materials Project"}, "values": {"host_band_gap_eV": 5.37, "stable_charges": null, "transition_levels": [{"charges": "+2/-1", "above_valence_band_eV": null, "below_conduction_band_eV": null}]}, "ground_state": {"method": "r²SCAN", "program": "our DFT code", "energy_above_hull_meV_per_atom": 0, "magnetic_order": "none"}, "notes_on_the_results": {"notes": ["The study in r²SCAN has these doubts. The closed shell at a charge of +1 came out unstable beside a stable open one, from whose structure it wasn't started. So a lower form or spin of it may have been missed, and its energy and levels aren't settled. The hybrid ran only on its structures, so a level beside a charge of +1 isn't settled here either.", "As the Fermi level rises through the gap, the defect's charge seems to go from +2 to −1. (+2/−1) isn't settled, and came out 1.70 eV above the valence-band top and 3.67 eV below the conduction-band bottom. It takes more than one electron at once (negative U), and there the charge +1 lies 0.71 eV higher and 0 lies 0.28 eV higher.", "Counting from the valence-band top, the study from r²SCAN's energies, in HSE06's gap of 4.4 eV, has (+2/−1) at 0.82 eV. That puts (+2/−1) 3.53 eV below HSE06's conduction-band bottom. Not all of that study's levels are settled.", "At a charge of −1, it has 6 O at 2.10 to 2.20 Å, where Zn had 6 O at 2.13 Å. At a charge of +2, with one unpaired electron and 90% of the atoms' spin on two O, it has 6 O at 1.88 to 2.25 Å, where Zn had 6 O at 2.13 Å, and lies 0.4 Å off the site, and one O atom has moved 1.5 Å off its site, and two O have formed a bond of 1.36 Å.", "At a charge of +2, DD-RSH-CAM leaves a force of 3.0 eV/Å, net of any in the perfect cell, on an atom, so that state might gain up to some tenths of an eV by relaxing."]}, "run_times": {"this_property": ["Our DFT code, r²SCAN DFPT permittivity and Born charges with their ground state (15 atoms, 4×4×4 k-mesh, further k-points of its own for the field's response): 10 s on 16 vCPUs (AMD EPYC).", "Our DFT code, RPA@r²SCAN dielectric matrix at one q-point with its ground state (15 atoms, 9 k-points, 861 empty bands, 150 eV screening cutoff): 17 s on 16 vCPUs (AMD EPYC).", "Our DFT code, DD-RSH-CAM single point (15 atoms, 36 k-points): 28 s on 16 vCPUs (AMD EPYC).", "Our DFT code, DD-RSH-CAM's screened stand-in single point with band energies (15 atoms, 36 k-points, bands at 2 k-points): 46 s on 16 vCPUs (AMD EPYC).", "Our DFT code, r²SCAN single point (15 atoms, 4×4×4 k-mesh): 7 s on 4 vCPUs (AMD EPYC).", "Our DFT code, HSE06 single point with band energies (15 atoms, 36 k-points, bands at 2 k-points): 39 s on 16 vCPUs (AMD EPYC).", "Our DFT code, r²SCAN single point with band energies (15 atoms, 100 k-points, bands at 4 k-points): 12 s on 4 vCPUs (AMD EPYC).", "Our DFT code, r²SCAN DFPT Γ-point phonons, permittivity and Born charges with their ground state (15 atoms, 4×4×4 k-mesh, further k-points of its own for the field's response): 24 s on 16 vCPUs (AMD EPYC).", "pydefect, finite-size charge corrections, 23 runs: 2 to 5 s each on 4 vCPUs, summing to 61 s.", "Its runs, timed or not, include those on the perfect crystal, and the semilocal search for the defect's structures."]}}